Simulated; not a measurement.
{"formula": "La12Co5Sn", "space_group": "Immm", "property": "electric field gradients and quadrupole couplings", "method": {"name": "r²SCAN", "program": "dft", "known_error": "In our tests on 74 crystals, none a known magnet or with a U, 83 quadrupole couplings lay typically 10% from the measured ones, but small ones can be far off, and in four salts with nearly degenerate d orbitals Fe's Mössbauer splittings were mostly 1.6 to 3 times too large."}, "notes": ["The gradients are for atoms at rest. Vzz is the tensor's principal value of largest size. A coupling is the size of eQVzz/h, for the isotope's tabulated quadrupole moment Q (Stone, IAEA, INDC(NDS)-0833, 2021). A site's number counts its element's sites in the structure's order.", "Spin–orbit coupling is left out, which can move the gradients at and beside Sn. In our tests it moved some heavy elements' by next to nothing, and Bi's in Bi₂Se₃ by over half.", "At La1, La2, La3 and Sn, a coarser mesh of k-points may change the gradient by up to a quarter, or by 0.04 × 10²¹ V/m² where it is small.", "The gradients are those of the magnetic state, whose order, uneven filling of the orbitals or slight distortion can give a site a gradient or an asymmetry that the structure's symmetry forbids. Where it makes a site's atoms differ, the largest is given. An NQR line leaves out the hyperfine field of that order, which would split it.", "The remaining notes are on the crystal's structure and ground state.", "r²SCAN puts the magnetic metals Cr, Fe and Co too low in energy beside many of their compounds, so one that has been made can seem unstable, most of all where that element is among its competing phases.", "r²SCAN can give a metal moments that are too large, or that the real one lacks, and can choose the wrong order."], "caution": "Some of these results are doubtful; see the notes after them.", "structure": {"cell": {"a": 9.631, "b": 10.085, "c": 10.452}, "sites": [["La", "8l", 0, 0.1907, 0.2103], ["La", "8m", 0.3177, 0, 0.3306], ["La", "8n", 0.3046, 0.1723, 0], ["Co", "2a", 0, 0, 0], ["Co", "4g", 0, 0.3099, 0], ["Co", "4j", 0.5, 0, 0.1452], ["Sn", "2c", 0.5, 0.5, 0]], "relaxed_in": "r²SCAN", "starting_structure": "a calculated one from the Alexandria database"}, "values": {"sites": {"La1": {"Vzz_1e21_V_per_m2": -7.76, "asymmetry": 0.07, "isotope": "139La", "quadrupole_coupling_size_MHz": 38.7, "highest_NQR_line_MHz": 8.28}, "La2": {"Vzz_1e21_V_per_m2": 1.96, "asymmetry": 0.29, "isotope": "139La", "quadrupole_coupling_size_MHz": 9.78, "highest_NQR_line_MHz": 2.08}, "La3": {"Vzz_1e21_V_per_m2": -7.23, "asymmetry": 0.15, "isotope": "139La", "quadrupole_coupling_size_MHz": 36.0, "highest_NQR_line_MHz": 7.7}, "Co1": {"Vzz_1e21_V_per_m2": -5.24, "asymmetry": 0.86, "Vzz_axis": "along a", "isotope": "59Co", "quadrupole_coupling_size_MHz": 53.2, "highest_NQR_line_MHz": 10.5}, "Co2": {"Vzz_1e21_V_per_m2": -10.5, "asymmetry": 0.66, "Vzz_axis": "along a", "isotope": "59Co", "quadrupole_coupling_size_MHz": 106, "highest_NQR_line_MHz": 21.8}, "Co3": {"Vzz_1e21_V_per_m2": -7.25, "asymmetry": 0.31, "Vzz_axis": "along b", "isotope": "59Co", "quadrupole_coupling_size_MHz": 73.6, "highest_NQR_line_MHz": 15.6}, "Sn": {"Vzz_1e21_V_per_m2": 4.16, "asymmetry": 0.49}}}, "ground_state": {"method": "r²SCAN", "program": "dft", "energy_above_hull_meV_per_atom": 42, "magnetic_order": "antiferromagnetic"}, "notes_on_the_results": {"notes": ["By Löwdin's projections, Co1's d orbitals hold 7.76 electrons, and dxy + dx²−y² − (dxz + dyz)/2 − dz² is −0.01, with z along the axis of Vzz; Co2's d orbitals hold 7.94 electrons, and dxy + dx²−y² − (dxz + dyz)/2 − dz² is −0.10, with z along the axis of Vzz; Co3's d orbitals hold 7.98 electrons, and dxy + dx²−y² − (dxz + dyz)/2 − dz² is −0.01, with z along the axis of Vzz. These counts move charge from anions to cations, so they compare only between sites with like neighbours, and to about 0.03 electron. A positive imbalance makes Vzz more positive, but uneven p orbitals, which aren't counted, often outweigh it.", "Where the asymmetry is near 1, Vzz's sign and axis say little.", "The remaining notes are on the crystal's structure and ground state.", "The crystal's relaxation moved far from the starting structure."]}, "run_times": {"this_property": ["r²SCAN single point with electric field gradients, 2 runs (36 atoms, spin-polarised): 3.7 min (54 k-points) and 8.9 min (120 k-points) on 16 vCPUs (AMD EPYC).", "r²SCAN single point (36 atoms, 96 k-points, spin-polarised): 8.2 min on 16 vCPUs (AMD EPYC).", "Together these used 5.6 vCPU-hours."]}}